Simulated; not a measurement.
{"formula": "PoO(SeO3)", "space_group": "Ima2", "property": "refractive index and optical absorption", "method": {"name": "r²SCAN with spin–orbit coupling, by independent particles, with the shift that would give HSE06's gap without the coupling, and without excitons, local fields or phonons", "program": "dft", "known_error": "In our tests it missed 15 measured gaps of compounds of Tl, Pb or Bi by 0.4 eV on average, mostly too low, and eight refractive indices were 4% too high."}, "notes": ["Each transition is smeared by 0.1 eV, which limits how well an onset is placed.", "Local fields, which are strong in a molecule or a molecular ion, would lower the index most along its bonds, and can halve the birefringence.", "The remaining notes are on the crystal's structure and ground state.", "Rough estimates, from structures that learned potentials relaxed, put some other structures of this formula higher, and DFT didn't calculate them.", "Nearly all the compounds of Po from which the hull is built are copies of like elements' compounds, so a missing competing phase is likelier than usual.", "Without spin–orbit coupling, the gap in r²SCAN of a compound of Pb, Bi or Po can be far wider than the real one, as it is in PbTe and Bi₂Te₃.", "With spin–orbit coupling a gap in r²SCAN is usually too narrow, so it needn't be nearer the real one than the gap without."], "structure": {"cell": {"a": 6.96, "b": 12.846, "c": 4.199}, "sites": [["Po", "4b", 0.25, 0.1346, 0], ["Se", "4b", 0.25, 0.6293, 0.2281], ["O", "4b", 0.25, 0.1985, 0.5466], ["O", "4b", 0.25, 0.5022, 0.1263], ["O", "8c", 0.0682, 0.6347, 0.5061]], "relaxed_in": "r²SCAN", "starting_structure": "a guess, made by putting other elements into another crystal's structure, with its cell estimated from like compounds, by learned potentials and a fit to DFT's volumes"}, "values": {"refractive_index_at_long_wavelengths": 2.19, "electronic_permittivity": 4.79, "refractive_index_at_589_nm": 2.3, "refractive_index_at_589_nm_by_polarisation": {"along a": 2.42, "along b": 2.23, "along c": 2.23}, "birefringence_at_long_wavelengths": 0.154, "birefringence_at_589_nm": 0.197, "abbe_number": 14, "onset_of_direct_absorption_at_1_per_μm_eV": 3.48, "onset_above_band_gap_eV": 0.15, "onset_of_direct_absorption_at_10_per_μm_eV": 3.72, "direct_absorption_at_589_nm_per_μm": 0, "efficiency_of_an_ideal_solar_cell_0.5_μm_thick_by_direct_absorption_percent": 1.3}, "ground_state": {"method": "r²SCAN", "program": "dft", "energy_above_hull_meV_per_atom": 0, "magnetic_order": "none"}, "notes_on_the_results": {"notes": ["Every transition is moved up by 0.76 eV, which without the coupling would make the least direct gap 4.39 eV, as in HSE06. The coupling narrows r²SCAN's least direct gap by 0.91 eV, to 2.72 eV, which the shift makes 3.48 eV. It narrows r²SCAN's band gap by 0.91 eV, and the same change turns the 4.25 eV in HSE06 into 3.33 eV.", "Up to 10 eV, the mean ε₂, smoothed by 0.1 eV, has peaks of 4.4 at 4.2 eV and 5.0 at 5.9 eV.", "Without the coupling, by the same functional and shift, absorption would reach 1 per μm at 4.39 eV, which is 0.14 eV above its band gap of 4.25 eV; the index at 589 nm would be 2.20; the Abbe number would be 21.2; a film's efficiency would be 0.0%."]}, "run_times": {"this_property": ["r²SCAN single point (12 atoms, 48 k-points): 17 s on 4 vCPUs (Intel Xeon).", "HSE06 single point with band energies (12 atoms, 45 k-points, bands at 8 k-points): 29 s on 16 vCPUs (Intel Xeon).", "r²SCAN+SOC single point with band energies (12 atoms, 48 k-points, with a search for the band edges over many further k-points): 4.5 min on 16 vCPUs (Intel Xeon).", "r²SCAN+SOC single point with independent-particle optics (12 atoms, 72 k-points, 4,608-point k-mesh for the optics, 80 empty bands): 33 min on 32 vCPUs (Intel Xeon).", "r²SCAN single point with independent-particle optics (12 atoms, 72 k-points, 4,608-point k-mesh for the optics, 40 empty bands): 5.5 min on 16 vCPUs (Intel Xeon).", "r²SCAN single point with independent-particle optics (12 atoms, 96 k-points, 40 empty bands, k·p interpolation between the k-points): 9.6 min on 4 vCPUs (Intel Xeon).", "Together these used 21 vCPU-hours."]}}